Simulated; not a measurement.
{"formula": "Mn(BF4)2", "space_group": "Pnma", "property": "dielectric response", "method": {"name": "r²SCAN+U (U = 1.7 eV on Mn) finite displacements for the vibrations and the Born charges, by forces and Berry phases, and HSE06 perturbation theory for the electronic permittivity, at 0 K, in its magnetic order", "program": "dft", "known_error": "In our tests of this method on magnetic insulators in which HSE06 gave a value, most of them with a U, the electronic permittivity was typically 5% from the measured one (12 crystals, whose mean errors reached 10%), and the static one typically 7% (15, many measured at room temperature, whose mean errors reached 21%)."}, "notes": ["Perturbation theory here doesn't take r²SCAN with spin, so the electronic permittivity is HSE06's, on the same structure.", "The indices and the reflectance, at normal incidence, hold well below the gap and above the vibrations, and the polarisability is by Clausius and Mossotti's relation. A single permittivity is a mean over directions, and the single index and the reflectance follow from the mean electronic permittivity. The principal indices are listed lowest first, and the birefringence is their spread.", "Tensors have x along a and y in the plane of a and b, and a Born tensor is that of the atom at its site's listed position, with a row for each direction of the field. An element's sites are numbered in the structure's order.", "The listed frequencies are harmonic, at Γ and transverse, with each degenerate set given once, and a negative one is imaginary. Stability away from Γ wasn't calculated.", "The remaining notes are on the crystal's structure and ground state.", "In our tests on five chlorides and bromides, the gap in r²SCAN with a U was up to 1.5 eV too narrow. We have tested no fluoride, whose gap may be several eV too narrow.", "r²SCAN+U can choose the wrong magnetic order, or give one to a crystal that really has none."], "caution": "Some of these results are doubtful; see the notes after them.", "values": {"static_permittivity": 4.93, "electronic_permittivity": 1.91, "ionic_permittivity": 3.02, "refractive_index": 1.38, "principal_refractive_indices": [1.381, 1.384, 1.384], "birefringence": 0.002, "reflectance_below_the_gap": 0.026, "electronic_polarisability_Å3_per_formula_unit": 7.02, "static_permittivity_tensor": [[4.58, 0, 0], [0, 5.2, 0], [0, 0, 5.01]], "electronic_permittivity_tensor": [[1.91, 0, 0], [0, 1.91, 0], [0, 0, 1.91]], "born_charges_e": [{"site": "Mn", "mean": 2.5, "tensor": [[2.52, 0, -0.06], [0, 2.5, 0], [0.01, 0, 2.48]]}, {"site": "B1", "mean": 2.51, "tensor": [[2.46, 0, 0.2], [0, 2.52, 0], [-0.14, 0, 2.54]]}, {"site": "B2", "mean": 2.47, "tensor": [[2.47, 0, -0.14], [0, 2.56, 0], [0.07, 0, 2.38]]}, {"site": "F1", "mean": -0.94, "tensor": [[-0.87, 0, -0.53], [0, -0.58, 0], [-0.44, 0, -1.36]]}, {"site": "F2", "mean": -0.83, "tensor": [[-0.92, 0, 0.35], [0, -0.63, 0], [0.39, 0, -0.94]]}, {"site": "F3", "mean": -0.93, "tensor": [[-0.87, 0, 0.33], [0, -0.55, 0], [0.42, 0, -1.36]]}, {"site": "F4", "mean": -0.95, "tensor": [[-1.64, 0, 0.26], [0, -0.55, 0], [0.17, 0, -0.66]]}, {"site": "F5", "mean": -0.97, "tensor": [[-0.96, 0.56, 0.01], [0.6, -1.35, -0.01], [0.03, -0.02, -0.6]]}, {"site": "F6", "mean": -0.95, "tensor": [[-0.62, 0.2, -0.17], [0.15, -1.29, 0.55], [-0.1, 0.54, -0.94]]}], "infrared_active_frequencies_cm-1": [40, 50, 62, 84, 105, 119, 123, 125, 135, 148, 152, 160, 168, 179, 188, 190, 192, 219, 226, 236, 337, 339, 345, 350, 355, 356, 503, 505, 513, 516, 527, 534, 537, 539, 548, 548, 784, 787, 789, 793, 959, 983, 1009, 1017, 1022, 1035, 1072, 1130, 1185, 1210], "permittivity_that_each_adds": [0.02, 0.03, 0.07, 0.03, 0.0, 0.0, 0.01, 0.05, 0.08, 0.0, 0.08, 0.06, 0.18, 0.01, 0.52, 0.23, 0.65, 0.33, 0.05, 0.0, 0.0, 0.0, 0.0, 0.01, 0.0, 0.0, 0.0, 0.01, 0.0, 0.0, 0.0, 0.0, 0.0, 0.0, 0.0, 0.0, 0.0, 0.0, 0.0, 0.0, 0.11, 0.08, 0.1, 0.01, 0.08, 0.1, 0.04, 0.02, 0.01, 0.01], "other_optical_frequencies_cm-1": [-8, 11, 28, 55, 55, 56, 70, 77, 84, 84, 85, 101, 103, 105, 109, 114, 118, 119, 127, 130, 130, 131, 143, 149, 149, 161, 161, 164, 187, 194, 196, 202, 205, 205, 208, 237, 249, 343, 345, 348, 348, 357, 357, 358, 362, 369, 370, 506, 508, 513, 514, 521, 523, 524, 527, 529, 529, 535, 539, 540, 542, 790, 791, 798, 803, 952, 953, 958, 969, 994, 1009, 1014, 1017, 1029, 1039, 1058, 1081, 1178, 1239], "highest_polar_longitudinal_frequency_cm-1": 1245}, "structure": {"cell": {"a": 8.531, "b": 5.458, "c": 10.835}, "sites": [["Mn", "4c", 0.2464, 0.25, 0.1078], ["B", "4c", 0.1495, 0.25, 0.4097], ["B", "4c", 0.5002, 0.25, 0.6563], ["F", "4c", 0.0648, 0.25, 0.9634], ["F", "4c", 0.1118, 0.25, 0.7542], ["F", "4c", 0.2616, 0.25, 0.3154], ["F", "4c", 0.4977, 0.25, 0.1407], ["F", "8d", 0.0971, 0.5409, 0.1672], ["F", "8d", 0.1682, 0.0398, 0.4824]], "relaxed_in": "r²SCAN+U (U = 1.7 eV on Mn)", "starting_structure": "a measured one from the Crystallography Open Database"}, "ground_state": {"method": "r²SCAN+U", "program": "dft", "energy_above_hull_meV_per_atom": 0, "magnetic_order": "antiferromagnetic", "kind_of_order_is_decided_in_this_method": false}, "notes_on_the_results": {"notes": ["Of the 3.02 that the ions add to the mean permittivity, 0.65 comes from the vibration at 192 cm⁻¹ (kinetic energy 61% Mn and 39% F), 0.52 from that at 188 cm⁻¹ (51% Mn and 46% F) and 0.33 from that at 219 cm⁻¹ (53% F and 44% Mn).", "The lowest optical vibration's kinetic energy is 95% F, and the highest one's 77% B and 23% F.", "The lowest frequency is too near zero to tell whether the crystal would distort, since for such a vibration a real one under 29 cm⁻¹ can't be told from an imaginary one.", "By site, the lowest vibration's kinetic energy is 71% F6 and 14% F5.", "The structure's symmetry forbids piezoelectricity.", "For comparison, the crystal was relaxed again and calculated wholly in PBEsol, with a U of 3.9 eV on Mn. Its volume there is 2.8% larger. That gives a mean electronic permittivity of 2.00 and a static one of 5.40, with the lowest vibration at 7 cm⁻¹. That relaxation, and any run in PBEsol with phonons or Berry phases, count in this record's times, but not in its values.", "The remaining notes are on the crystal's structure and ground state.", "The magnetic order is undecided, since the lowest states are too close to rank with confidence.", "The gap depends on the order: in r²SCAN+U and on the same k-points, another state, with a net moment of 2.5 μB per formula unit, has a gap that is 0.05 eV narrower."]}, "run_times": {"this_property": ["r²SCAN+U finite-difference Γ-point phonons with their ground state (44 atoms, 24 k-points, spin-polarised): 56 min on 16 vCPUs (AMD EPYC).", "r²SCAN+U single point with Berry-phase polarisation, 41 runs (44 atoms, 45 k-points, spin-polarised): 2.6 to 7.9 min each on 16 vCPUs (AMD EPYC), summing to 2.8 h.", "HSE06 single point (44 atoms, 8 k-points, spin-polarised): 2.0 min on 16 vCPUs (AMD EPYC).", "HSE06 DFPT permittivity and Born charges with their ground state (44 atoms, 8 k-points, spin-polarised): 19 min on 32 vCPUs (AMD EPYC).", "PBEsol+U single point (44 atoms, 24 k-points, spin-polarised): 63 s on 4 vCPUs (AMD EPYC).", "PBEsol+U single point (44 atoms, 90 k-points, spin-polarised): 46 s on 16 vCPUs (AMD EPYC).", "PBEsol+U relaxation (44 atoms, 24 k-points, spin-polarised, 6 steps): 38 s on 16 vCPUs (AMD EPYC).", "PBEsol+U single point with band energies, 2 runs (44 atoms, 90 k-points, spin-polarised): 51 s (bands at 11 k-points) and 89 s (bands at 59 k-points) on 16 vCPUs (AMD EPYC).", "PBEsol+U DFPT Γ-point phonons, permittivity and Born charges with their ground state (44 atoms, 24 k-points, spin-polarised): 60 min on 16 vCPUs (AMD EPYC).", "Together these used 88 vCPU-hours."]}}